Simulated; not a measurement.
{"formula": "Bi2ZnPdO6", "space_group": "R3", "property": "orbital make-up of the electronic states", "method": {"name": "r²SCAN, with Löwdin's projections of the states", "program": "our DFT code", "known_error": "In our tests on 61 crystals, our DFT code and VASP agreed within 0.05 eV on a centre and 1 point on a share nine times in ten, but another choice of orbitals often changes a share by 10 to 60% of itself, and typically moves a centre by 0.1 eV, or by 0.3 for an early metal's d and 0.7 for a metal's p."}, "notes": ["Our DFT code projects the states on free atoms' orbitals, made orthogonal by Löwdin's method, and our own script averages over energy, so counts and shares are approximate.", "A shell's centre is the mean energy of the middle 80% of its filled states, over all its element's atoms, and its marks are the means around their 10% and 90% points. Its count includes its share of the bonds, so a formally empty shell has one too.", "What a shell has below the lowest energy that is counted, as in the 2s bands of N, O and F, is left out, so its count can be short.", "In our tests against measurement (in arXiv:1505.05245 and arXiv:2007.11150), r²SCAN put the d states of Zn and Cd 1.6 to 3.2 eV too high.", "Energies are from the valence-band top, and states are counted down to −12 eV, or −17 for Bi 6s and Zn 3d. A shell may have gaps between its marks, so its centre is a mean and needn't be a level. Weight in a distant band can pull a mark far out, and the centre too.", "The shares of the highest filled and the lowest empty state are means over any states that are degenerate with them. Those within 0.3 eV can differ, since a flatter band nearby can outweigh that state.", "The rest of the states lies in shells that aren't named, such as most elements' outer s, or in no orbital, as between the atoms. Most metals' empty p shells aren't projected on, so their neighbours' counts and shares take in part of that weight.", "These states are calculated without spin–orbit coupling, which would split Bi 6p.", "The remaining notes are on the crystal's structure and ground state.", "The gap of an oxide of Zn, Cd, In or tetravalent Sn in r²SCAN is often half the real one."], "values": {"filled_shells": {"Bi 6s": {"electrons_per_atom": 1.8, "centre_eV": -8.68, "lower_mark_eV": -10.2, "upper_mark_eV": -1.5}, "Bi 6p": {"electrons_per_atom": 1.3, "centre_eV": -3.8, "lower_mark_eV": -6.2, "upper_mark_eV": -1.4}, "Zn 3d": {"electrons_per_atom": 9.9, "centre_eV": -5.26, "lower_mark_eV": -6.3, "upper_mark_eV": -3.2}, "Pd 4d": {"electrons_per_atom": 7.9, "centre_eV": -3.93, "lower_mark_eV": -6.5, "upper_mark_eV": -0.9}, "O 2p": {"electrons_per_atom": 5.0, "centre_eV": -3.16, "lower_mark_eV": -6.3, "upper_mark_eV": -0.8}}, "shares_within_0.3_eV_of_the_valence_band_top_percent": {"O 2p": 67, "Pd 4d": 17, "Bi 6s": 9, "Bi 6p": 4, "Zn 3d": 1, "the rest": 2}, "shares_within_0.3_eV_of_the_conduction_band_bottom_percent": {"Pd 4d": 40, "O 2p": 36, "Bi 6p": 5, "Bi 6s": 1, "the rest": 17}, "shares_of_the_highest_filled_state_percent": {"O 2p": 70, "Pd 4d": 13, "Bi 6s": 10, "Bi 6p": 5, "the rest": 2}, "shares_of_the_lowest_empty_state_percent": {"Pd 4d": 41, "O 2p": 33, "Bi 6p": 7, "Bi 6s": 1, "the rest": 19}}, "structure": {"cell": {"a": 5.636, "c": 13.799}, "sites": [["Bi", "3a", 0, 0, 0], ["Bi", "3a", 0, 0, 0.4944], ["Zn", "3a", 0, 0, 0.226], ["Pd", "3a", 0, 0, 0.7133], ["O", "9b", 0.0989, 0.3493, 0.7865], ["O", "9b", 0.103, 0.7406, 0.2877]], "relaxed_in": "r²SCAN", "starting_structure": "a calculated one from the Alexandria database"}, "ground_state": {"method": "r²SCAN", "program": "our DFT code", "energy_above_hull_meV_per_atom": 40, "magnetic_order": "none"}, "run_times": {"this_property": ["Our DFT code, r²SCAN single point with density of states (10 atoms, 6×6×6 k-mesh, 12×12×12 k-mesh for the density of states): 21 s on 16 vCPUs (AMD EPYC)."]}}